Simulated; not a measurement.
{"formula": "LaMgCuGa", "space_group": "F-43m", "property": "plasma frequency and Fermi velocity", "method": {"name": "r²SCAN", "program": "The DFT code and BoltzTraP2 26.3.1", "known_error": "In our tests on 28 metals, its plasma frequencies missed the measured ones by 13% in the median and were mostly too high, most of all in the magnets Fe and FeSn, at 1.7 and 2.6 times the measured."}, "notes": ["BoltzTraP2 interpolated the bands from 220 irreducible k-points. The sums over the Fermi surface are at 300 K, without spin–orbit coupling. The plasma frequency is Drude's, unscreened. All electrons are taken to have one mean free path λ, which isn't calculated. Correlations that make electrons heavier are left out."], "values": {"plasma_frequency_eV": 4.95, "rms_fermi_velocity_1e5_m_per_s": 7.02, "resistivity_times_mean_free_path_1e-16_ohm_m2": 14.3}, "structure": {"cell": {"a": 6.994}, "sites": [["La", "4a", 0, 0, 0], ["Mg", "4b", 0.5, 0.5, 0.5], ["Cu", "4c", 0.25, 0.25, 0.25], ["Ga", "4d", 0.75, 0.75, 0.75]], "relaxed_in": "r²SCAN", "starting_structure": "a calculated one from the Alexandria database"}, "ground_state": {"method": "r²SCAN", "program": "dft", "energy_above_hull_meV_per_atom": 106, "magnetic_order": "none"}, "notes_on_the_results": {"notes": ["On their own k-mesh, these sums have 0.41 states per eV and atom at the Fermi level."]}, "run_times": {"this_property": ["r²SCAN single point with band energies, 5 runs (4 atoms, 8×8×8 k-mesh): from 7 s (bands at 45 k-points) to 17 s (bands at 320 k-points) on 4 vCPUs (AMD EPYC), summing to 60 s.", "BoltzTraP2, band interpolation and Boltzmann transport, 3 runs (4 atoms, 3 bands): from 6 s (84 irreducible k-points) to 8 s (220 irreducible k-points) on 4 vCPUs (AMD EPYC), summing to 21 s.", "Together these used 5.4 vCPU-minutes."]}}